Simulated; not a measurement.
{"formula": "Ti2IrAl", "space_group": "F-43m", "property": "magnetic ground state among collinear orders", "method": {"name": "r²SCAN", "program": "dft", "known_error": "On metals with no moment on V to Ni or in an f shell in our tests, it told rightly whether a magnet has a net moment or is an antiferromagnet in 4 of 7, gave moments to 7 of 18 that have no magnetic order, and made weak magnets' moments several times too large. Its competing phases and elements may have used one too. Put on one zero, their energies agreed within 0.13 meV per atom in nine of ten, but about one magnetic run in fifty ended in another state."}, "notes": ["The moments are spins alone, and a site's is that within a sphere whose radius is about 0.4 of its atom's shortest bond.", "A label such as Ti1 counts that element's sites, in the structure's order.", "The values with spin–orbit coupling rest on a further run, with no atom moved and the spins started along c. All the others leave it out.", "The polarisation is averaged over about 0.1 eV.", "r²SCAN can give a metal moments that are too large, or that the real one lacks, and can choose the wrong order."], "caution": "Some of these results are doubtful; see the notes after them.", "structure": {"cell": {"a": 6.223}, "sites": [["Ti", "4a", 0, 0, 0], ["Ti", "4c", 0.25, 0.25, 0.25], ["Ir", "4b", 0.5, 0.5, 0.5], ["Al", "4d", 0.75, 0.75, 0.75]], "relaxed_in": "r²SCAN", "starting_structure": "a calculated one from the Open Quantum Materials Database"}, "values": {"magnetic_order": "ferromagnetic", "kind_of_order_is_decided_in_this_method": true, "net_moment_μB_per_formula_unit": 2.0, "magnetisation_T": 0.39, "site_moments_μB": {"Ti1": 1.19, "Ti2": 0.5, "Ir": -0.11}, "spin_polarisation_at_fermi_level_percent": 96, "whole_band_gap_of_the_insulating_spin_eV": 0.77, "with_spin_orbit": {"sizes_of_spin_moments_μB": {"Ti": {"from": 0.51, "to": 1.19}}, "net_spin_moment_μB_per_formula_unit": 2.03}, "without_it_on_the_same_k_points": {"sizes_of_spin_moments_μB": {"Ti": {"from": 0.5, "to": 1.19}}, "net_spin_moment_μB_per_formula_unit": 2.0}, "list_of_orders": [{"order": "parallel spins", "energy_meV_per_magnetic_atom": 0}, {"order": "spins opposed in 1/4 of the Ti1–Ti2 pairs at 2.69 Å, half of the Ti1–Ti1 pairs at 4.40 Å and 7/12 of the Ti1–Ti2 pairs at 5.16 Å", "energy_meV_per_magnetic_atom": 108}, {"order": "parallel spins with other moments on Ti", "energy_meV_per_magnetic_atom": 109}]}, "ground_state": {"method": "r²SCAN", "program": "dft", "energy_above_hull_meV_per_atom": 62}, "notes_on_the_results": {"notes": ["By their coarse meshes of k-points, the list's energies can be several meV off.", "This is the lowest state found from ten collinear starts. The list's distances and energies, per magnetic atom, are from rougher runs with fewer k-points, on the structure relaxed from parallel spins. With the two compared states relaxed and with the full k-points, the best other state (spins opposed in 1/4 of the Ti1–Ti2 pairs at 2.69 Å, half of Ti1–Ti1 at 4.40 Å and 3/4 of Ti1–Ti2 at 5.16 Å) lies 101 meV per magnetic atom higher. The list leaves out further states, from +114 up. The atoms that count as magnetic here are half of the Ti.", "It is a half-metal, with its gap in the minority spin."]}}